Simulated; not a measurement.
{"step": "Mo(CH3C(CH2)(CH3)N)((CH3)3CN)* → Mo((CH3)3CN)* + CH3C(CH2)(CH3)N*", "face": "Mo₃Si(110)", "about": "Part of a network of reactions for the thermal atomic layer deposition of Mo3Si on itself. The slab was cut from the crystal at rev-vdW-DF2's lattice (a = 4.891 Å), and is 6.7 Å thick, with its lowest 44% of atoms held and Si outermost. In rev-vdW-DF2 it had the lowest surface energy of 15 endings of 5 low-index faces that aren't polar, each in its smallest cell, at chemical potentials midway between those of the film's equilibria with its two neighbouring solids. In rev-vdW-DF2's tests of this slab with Cl, CO and an adatom, a finer k-mesh than the energies' moved an energy of adsorption by up to 0.008 eV (0.5%), a wider cell (where the site was the same) by 0.005 eV (0.3%), and more held layers by 0.05 eV (3.1%), where the percentages are of those energies' mean size.", "method": "Plane-wave PAW DFT in our DFT code. rev-vdW-DF2 made the structures and vibrations, from starts that learned potentials proposed, and r²SCAN+rVV10, optB88-vdW and RPBE are single points on those structures. optB88-vdW is close kin to rev-vdW-DF2, so their agreement shows little, and RPBE has no dispersion, so it binds large fragments too weakly. A star marks what is adsorbed. Each fragment is alone in its cell on a clean face, where a film that grows is crowded and rough. Energies are electronic, with no zero-point energy unless they say so. The slab is Mo72Si36, with its lowest 48 atoms held, in a cell of 2.03 nm² by 25 Å, with a dipole correction. Its k-mesh is 2×2 shifted for structures and 2×2 shifted for energies, which are extrapolated from a Gaussian smearing of 0.2 eV. Each energy had a search for lower electronic states. rev-vdW-DF2's also tested for a magnet, and the other methods have spin only where it found one. Wavenumbers are with the slab held still, so by the reduced mass the stretch of a bond to one of its atoms is too low, by up to about half where that atom is much the lighter. Reactants and products are each at their lowest found, and apart, from runs that aren't among those timed here. Atoms count as bonded within 1.22 times the sum of their covalent radii plus 0.1 Å, and hollows of different stacking aren't told apart.", "search": "The learned potential PET-MAD began 18 scans and 40 guesses with the bonds half made, and refined the lowest, which it also tried at 24 other places. Another learned potential climbed from 32 copies of the lowest tops. DFT tried 2 of the lowest paths, and a lower one may exist. Moves between sites and conformers are taken to be faster than the step. One calculator jumped between all these structures, which is the likely cause of any warning on its trajectory's energy.", "known_errors": ["Against 15 barriers of small molecules on Ru, Rh, Ir and NiAl, derived from measurements (three are those of functionals that match molecular beams, one of them RPBE), the mean absolute error was 0.41 eV (46% of the mean size) in rev-vdW-DF2, 0.50 (55%) in r²SCAN+rVV10, 0.35 (39%) in optB88-vdW and 0.16 (18%) in RPBE. On average rev-vdW-DF2 put the 7 from the gas 0.56 eV (77%) too low, the 5 splittings on the surface 0.29 eV (31%) too low and the 3 recombinations 0.28 eV (22%) too high. In rev-vdW-DF2, 29 differences between them of over 0.2 eV (0.87 on average) were 58% off, and 86% had the right sign. So rev-vdW-DF2 missed our pass mark (0.2 eV and 25%, with differences under 50% off and 85% right in sign). RPBE met it. Trends between faces are barely tested. No measured case had a halogen, a precursor or a large ligand, or was on Mo or a silicide.", "In all 26 whole reactions that were checked against tabulated enthalpies (of metal halides, carbonyls and RuO₄), all four methods put the way from the gaseous precursor to the film too far uphill, by a mean 1.6 to 1.9 eV a molecule (47% to 57% of the mean size). Their spread doesn't show this error, and how it's shared among the steps is unknown.", "A random 162 steps were searched again on PET-MAD alone, about three times as hard and from another seed. In rev-vdW-DF2 its top was over 0.1 eV lower (about 14% of a typical barrier) in 24, and that much higher in 11. Only 10 of the lower ones were converged saddles that lead to the products, and those were at most 0.5 eV lower.", "As a test of the program alone, VASP made r²SCAN+rVV10 single points on the same structures for 1099 steps of smaller fragments without spin. Its barriers differed from our DFT code's by a mean 0.004 eV (0.6% of their mean size), and by at most 0.03."], "outcome": "The top is a saddle that was converged on DFT's forces, with a negative curvature along its mode. DFT relaxations from its two sides gave the structures before and after it. Those could stop at 0.05 eV/Å, so either may be a shelf and no true minimum.", "top_above_the_reactants_eV": {"rev-vdW-DF2": 0.96, "r²SCAN+rVV10": 1.02, "optB88-vdW": 0.92, "RPBE": 0.92, "range": "0.10 eV, 10% of their mean size (0.10 eV without RPBE)"}, "reaction_energy_eV": {"rev-vdW-DF2": 0.03, "r²SCAN+rVV10": 0.0, "optB88-vdW": 0.05, "RPBE": 0.24, "range": "0.24 eV, of values near zero (0.05 eV without RPBE)", "signs": "too near zero to tell"}, "rates": {"about": "By transition-state theory, at kT/h over the highest in free energy of the top and the two sides, with no tunnelling, diffusion or count of equivalent paths. Where two fragments meet, a constant is per site, and is to be multiplied by both coverages. The adsorbate's atoms vibrate harmonically on a rigid slab, with imaginary modes and those under 50 cm⁻¹ raised to that, which understates the entropy of what is loosely bound.", "°C": [200, 300, 400], "forward": {"rev-vdW-DF2_zero_point_change_to_the_top_eV": -0.01, "rev-vdW-DF2_prefactor_over_the_top_at_300_°C_per_s": "1.7e+13", "log10_rate_constant_per_s": {"rev-vdW-DF2": [3.1, 4.9, 6.2], "r²SCAN+rVV10": [2.4, 4.3, 5.7], "optB88-vdW": [3.5, 5.3, 6.5], "RPBE": [3.5, 5.3, 6.5], "range": [1.1, 1.0, 0.8], "range_without_RPBE": [1.1, 1.0, 0.8]}}, "backward": {"rev-vdW-DF2_zero_point_change_to_the_top_eV": -0.02, "rev-vdW-DF2_prefactor_over_the_top_at_300_°C_per_s": "3.1e+13", "log10_rate_constant_per_s": {"rev-vdW-DF2": [3.8, 5.6, 6.8], "r²SCAN+rVV10": [2.8, 4.7, 6.0], "optB88-vdW": [4.4, 6.0, 7.2], "RPBE": [6.4, 7.7, 8.6], "range": [3.6, 3.0, 2.6], "range_without_RPBE": [1.6, 1.3, 1.2]}}}, "in_rev-vdW-DF2": {"apart": {"Mo(CH3C(CH2)(CH3)N)((CH3)3CN)*": "Mo to 3 Mo and 2 Si; C to 1 Mo and 1 Si; H to 1 Mo; N to 1 Mo and 1 Si", "Mo((CH3)3CN)*": "Mo to 3 Mo and 2 Si; N to 1 Mo and 1 Si", "CH3C(CH2)(CH3)N*": "C to 1 Si; N to 2 Mo and 1 Si"}, "along_the_path": {"before": {"eV_against_the_top_on_the_structures_mesh": -0.94, "parting_Mo1–N14_Å": 2.14, "bonded": "Mo to 3 Mo and 2 Si; C to 1 Mo and 1 Si; H to 1 Mo; N to 1 Mo and 1 Si"}, "top": {"eV_against_the_top_on_the_structures_mesh": 0.0, "parting_Mo1–N14_Å": 2.88, "bonded": "Mo to 3 Mo and 3 Si; C to 1 Si; N to 2 Mo and 1 Si"}, "after": {"eV_against_the_top_on_the_structures_mesh": -0.13, "parting_Mo1–N14_Å": 3.46, "bonded": "Mo to 3 Mo and 2 Si; C to 1 Si; N to 2 Mo and 1 Si"}}, "at_the_top": {"bonds_to_the_slab_Å": {"Mo1–Si(s)": [2.49, 2.61, 3.18], "Mo1–Mo(s)": [2.74, 2.84, 3.07], "C2–Si(s)": [1.96], "N14–Si(s)": [1.8], "N14–Mo(s)": [2.12, 2.45]}, "own_bonds_Å": {"C2–C5": 1.55, "C5–C6": 1.53, "C5–C10": 1.53, "C5–N14": 1.5, "C15–C19": 1.54, "C19–C20": 1.54, "C19–C24": 1.54, "Mo1–N28": 1.76, "C19–N28": 1.44}, "bader_charge_e": -1.44, "bader_charges_e": {"Mo1": 0.88, "C2": -0.62, "C5": 0.33, "C6": 0.0, "C10": 0.02, "N14": -1.53, "C15": 0.03, "C19": 0.39, "C20": 0.02, "C24": 0.02, "N28": -1.01}, "work_function_eV": {"clean": 4.7, "with_it": 4.12}, "d_band_centre_of_the_bonded_atoms_when_clean_eV": -0.34, "largest_move_of_a_slab_atom_Å": 0.18, "wavenumbers_cm-1": "129i 41 47 58 69 97 109 132 144 168 172 191 220 245 256 271 274 278 285 315 345 352 376 443 454 490 505 557 558 617 666 784 791 891 896 899 908 929 931 978 1000 1006 1023 1079 1106 1134 1174 1180 1186 1193 1213 1331 1336 1337 1360 1367 1392 1413 1415 1420 1427 1428 1434 1440 1442 1444 1456 2899 2904 2905 2930 2932 2943 2953 2979 2981 3000 3003 3007 3011 3013 3015 3020 3021", "structure_Å": "Mo1 0.00 0.00 1.08; C2 3.96 2.60 1.84; H3 4.62 2.16 2.61; H4 4.23 3.67 1.79; C5 2.47 2.45 2.23; C6 2.27 1.18 3.06; H7 2.80 1.27 4.02; H8 1.20 1.03 3.29; H9 2.65 0.29 2.53; C10 1.98 3.66 3.03; H11 0.92 3.53 3.31; H12 2.57 3.76 3.95; H13 2.07 4.59 2.45; N14 1.67 2.34 0.95; C15 -0.41 -1.35 4.88; H16 -0.58 -2.09 5.67; H17 0.58 -0.88 5.05; H18 -1.18 -0.57 4.96; C19 -0.45 -2.02 3.50; C20 0.66 -3.07 3.37; H21 1.65 -2.61 3.53; H22 0.65 -3.53 2.37; H23 0.52 -3.86 4.12; C24 -1.83 -2.66 3.26; H25 -1.86 -3.15 2.28; H26 -2.62 -1.90 3.30; H27 -2.03 -3.43 4.03; N28 -0.24 -1.00 2.50; Mo(s) -0.17 -1.04 -1.57; Mo(s) -0.98 1.31 -1.53; Mo(s) 1.88 0.99 -0.66; Si(s) 0.23 3.03 0.13; Si(s) 1.87 -1.52 0.08; Si(s) -2.24 -0.44 0.09; Si(s) 4.39 1.79 0.10; Mo(s) 2.78 3.86 -0.62"}}, "notes": ["Whatever has over nine atoms other than H is in a wider cell than the rest. Each energy is taken against its own cell's clean slab."], "run_times": ["a search for a fragment's poses with the learned potential PET-MAD (136 atoms): 941 s on 16 vCPUs (AMD EPYC).", "a search for a step's saddles with the learned potential PET-MAD (136 atoms): 2,234 s on 16 vCPUs (AMD EPYC).", "rev-vdW-DF2 search for a saddle and its ends in our DFT code, with the learned potential PET-MAD choosing the steps (136 atoms): 1,380 s on 16 vCPUs (AMD EPYC).", "rev-vdW-DF2 relaxation of a slab in our DFT code (108 atoms): 55 s on 16 vCPUs (AMD EPYC).", "rev-vdW-DF2 single point on a slab in our DFT code, with a search for lower electronic states, 3 runs (108 to 136 atoms): 33 to 650 s each on 16 vCPUs (AMD EPYC, Intel Xeon).", "r²SCAN+rVV10 single point on a slab in our DFT code, with a search for lower electronic states, 2 runs (108 to 136 atoms): 122 to 270 s each on 16 vCPUs (AMD EPYC, Intel Xeon).", "optB88-vdW single point on a slab in our DFT code, with a search for lower electronic states, 2 runs (108 to 136 atoms): 48 to 175 s each on 16 vCPUs (AMD EPYC, Intel Xeon).", "RPBE single point on a slab in our DFT code, with a search for lower electronic states, 2 runs (108 to 136 atoms): 31 to 57 s each on 16 vCPUs (AMD EPYC).", "searches for saddles and their ends with a learned potential, and not DFT (136 atoms): 29 s on one shared H100.", "rev-vdW-DF2 force constants of an adsorbate by finite differences in our DFT code, 5 runs (136 atoms): 1,115 to 5,144 s each on 16 vCPUs (AMD EPYC, Intel Xeon)."]}